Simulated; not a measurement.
{"formula": "TaV2Mo3", "space_group": "P4/mmm", "property": "plasma frequency and Fermi velocity", "method": {"name": "r²SCAN", "program": "The DFT code and BoltzTraP2 26.3.1", "known_error": "In our tests on 28 metals, its plasma frequencies missed the measured ones by 13% in the median and were mostly too high, most of all in the magnets Fe and FeSn, at 1.7 and 2.6 times the measured."}, "notes": ["BoltzTraP2 interpolated the bands from 1360 irreducible k-points. The sums over the Fermi surface are at 300 K, without spin–orbit coupling. The plasma frequency is Drude's, unscreened. All electrons are taken to have one mean free path λ, which isn't calculated. Correlations that make electrons heavier are left out."], "values": {"plasma_frequency_eV": 7.29, "rms_fermi_velocity_1e5_m_per_s": 7.03, "resistivity_times_mean_free_path_1e-16_ohm_m2": 6.95, "lowest_plasma_frequency_eV": 6.58, "highest_plasma_frequency_eV": 7.62, "resistivity_times_mean_free_path_along_best_axis_1e-16_ohm_m2": 6.42, "resistivity_times_mean_free_path_along_worst_axis_1e-16_ohm_m2": 8.35}, "structure": {"cell": {"a": 3.114, "c": 9.347}, "sites": [["Ta", "1a", 0, 0, 0], ["V", "2g", 0, 0, 0.3371], ["Mo", "1d", 0.5, 0.5, 0.5], ["Mo", "2h", 0.5, 0.5, 0.177]], "relaxed_in": "r²SCAN", "starting_structure": "a calculated one from the Alexandria database"}, "ground_state": {"method": "r²SCAN", "program": "dft", "energy_above_hull_meV_per_atom": 36, "magnetic_order": "none"}, "notes_on_the_results": {"notes": ["The plasma frequency is 7.62 eV in the ab plane and 6.58 along c, with a root mean square of 7.29. On their own k-mesh, these sums have 0.62 states per eV and atom at the Fermi level.", "The resistivity times λ is 6.42 × 10⁻¹⁶ Ω m² in the ab plane and 8.35 along c, with a harmonic mean of 6.95."]}, "run_times": {"this_property": ["r²SCAN single point with band energies, 5 runs (6 atoms, 486 k-points): from 10 s (bands at 90 k-points) to 22 s (bands at 320 k-points) on 4 vCPUs (AMD EPYC), summing to 82 s.", "r²SCAN single point with band energies, 2 runs (6 atoms, 486 k-points): 10 s (bands at 528 k-points) and 13 s (bands at 1,360 k-points) on 16 vCPUs (AMD EPYC).", "BoltzTraP2, band interpolation and Boltzmann transport, 4 runs (6 atoms): from 11 s (10 bands, 90 irreducible k-points) to 19 s (9 bands, 1,360 irreducible k-points) on 4 vCPUs (AMD EPYC), summing to 56 s.", "Together these used 15 vCPU-minutes."]}}